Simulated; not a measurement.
{"formula": "C14H26CoO20S2", "space_group": "P-1", "property": "band gap", "method": {"name": "HSE06, without phonons or spin–orbit coupling", "program": "dft", "known_error": "In our tests on 44 magnetic insulators of 3d metals, HSE06 missed the measured gap, mostly an edge of absorption, by 0.7 eV on average, and was usually too wide."}, "notes": ["The least direct gap is taken within one spin.", "Excitations within a partly filled d shell can absorb light far below this gap.", "Coordinates of k are in the reciprocal axes of the conventional cell.", "The remaining notes are on the crystal's structure and ground state.", "r²SCAN+U+rVV10 can choose the wrong magnetic order, or give one to a crystal that really has none."], "caution": "The crystal's structure or ground state is in some doubt; see the notes after the results.", "values": {"band_gap_eV": 3.59, "gap_type": "indirect", "valence_top_at": "zone-boundary point k = (0.5, 0, −0.5)", "conduction_bottom_at": "zone-boundary point k = (0.5, −0.5, 0.5)", "least_direct_gap_eV": 3.8, "least_direct_gap_at": "zone-boundary point k = (0.5, −0.5, 0.5)", "sizes_of_the_largest_moments_within_atomic_spheres_μB": {"Co": 2.67}}, "structure": {"cell": {"a": 6.894, "b": 6.958, "c": 13.657, "alpha": 91.68, "beta": 90.24, "gamma": 119.58}, "sites": [["Co", "1a", 0, 0, 0], ["H", "2i", 0.0972, 0.7327, 0.3452], ["H", "2i", 0.1036, 0.1352, 0.818], ["H", "2i", 0.0896, 0.2156, 0.3865], ["H", "2i", 0.1227, 0.9171, 0.8258], ["H", "2i", 0.2041, 0.4431, 0.0734], ["H", "2i", 0.1425, 0.6621, 0.5794], ["H", "2i", 0.1917, 0.4315, 0.9607], ["H", "2i", 0.2919, 0.1716, 0.6186], ["H", "2i", 0.3038, 0.8918, 0.081], ["H", "2i", 0.3361, 0.3276, 0.2437], ["H", "2i", 0.3699, 0.7237, 0.2043], ["H", "2i", 0.4126, 0.1493, 0.0883], ["H", "2i", 0.5412, 0.779, 0.1235], ["C", "2i", 0.258, 0.2438, 0.3932], ["C", "2i", 0.31, 0.6888, 0.5876], ["C", "2i", 0.3356, 0.2206, 0.4846], ["C", "2i", 0.3589, 0.7604, 0.4103], ["C", "2i", 0.3874, 0.6624, 0.6769], ["C", "2i", 0.3958, 0.3041, 0.3135], ["C", "2i", 0.4455, 0.7454, 0.5061], ["O", "2i", 0.0555, 0.3234, 0.7559], ["O", "2i", 0.0641, 0.6742, 0.7675], ["O", "2i", 0.131, 0.3399, 0.0176], ["O", "2i", 0.1486, 0.0533, 0.8613], ["O", "2i", 0.1559, 0.7301, 0.4119], ["O", "2i", 0.2023, 0.1687, 0.561], ["O", "2i", 0.2855, 0.0162, 0.0604], ["O", "2i", 0.3307, 0.6124, 0.8641], ["O", "2i", 0.3804, 0.7096, 0.1335], ["O", "2i", 0.468, 0.7965, 0.3344], ["S", "2i", 0.1986, 0.5657, 0.7734]], "relaxed_in": "r²SCAN+U+rVV10 (U = 2.3 eV on Co)", "starting_structure": "a measured one from the Crystallography Open Database"}, "ground_state": {"method": "r²SCAN+U+rVV10", "program": "dft", "energy_above_hull_meV_per_atom": 102, "band_gap_eV": 2.81, "magnetic_order": "ferromagnetic", "kind_of_order_is_decided_in_this_method": false}, "notes_on_the_results": {"notes": ["Both edges belong to the minority spin.", "The remaining notes are on the crystal's structure and ground state.", "Its volume ends 6% smaller than in the measured structure from which it began. The calculation leaves out thermal and zero-point expansion.", "The magnetic order is undecided, since the lowest states are too close to rank with confidence."]}, "run_times": {"this_property": ["HSE06 single point with band energies (63 atoms, 18 k-points, bands at 6 k-points, spin-polarised): 2.4 min on 32 vCPUs (Intel Xeon)."]}}